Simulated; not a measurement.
{"formula": "Sc2Mg2C", "space_group": "R-3m", "property": "relaxed structure and formation energy", "method": {"name": "r²SCAN", "program": "dft", "known_error": "On alloys and other crystals with few anions or none in our tests, it missed measured formation enthalpies by 0.05 eV per atom and volumes by 1.5% on average. Its competing phases and elements may have used any of our builds. Put on one zero, their energies agreed within 0.13 meV per atom in nine of ten, but about one magnetic run in fifty ended in another state."}, "notes": ["A learned potential took the relaxation's first steps, and DFT finished it. No distortion of lower symmetry was looked for, except any that an order of spins or orbitals brings, so the crystal may be unstable against one.", "In our tests the cohesive energies of 22 transition metals missed by 0.4 eV per atom on average, and a compound carries its elements' errors in proportion.", "The states at the Fermi level are averaged over about 0.1 eV.", "The formation energy is relative to hcp Sc (ferromagnetic in r²SCAN, unlike the real metal; the moments lower that metal by about 40 meV per Sc atom), hcp Mg and graphite.", "Our list of phases has no other structure of this formula, so none was compared."], "values": {"formation_energy_eV_per_atom": -0.359, "energy_above_hull_meV_per_atom": 2, "cohesive_energy_eV_per_atom": 4.18, "band_gap_eV": 0.0, "states_at_fermi_level_per_eV_per_atom": 0.35, "unenhanced_sommerfeld_coefficient_mJ_per_K2_per_mol_of_atoms": 0.83, "density_g_per_cm3": 2.48, "volume_Å3_per_atom": 20.13, "magnetic_order": "antiferromagnetic", "kind_of_order_is_decided_in_this_method": false, "net_moment_μB_per_formula_unit": 0.0, "dimensions_of_bonding": 3, "is_polar": false, "nearest_neighbours_Å": {"Sc–C": 2.27, "Mg–Mg": 3.23}, "neighbours": {"Sc": "3 C at 2.27 Å, 9 Sc (3 at 3.10 and 6 at 3.30 Å) and 3 Mg at 3.38 Å", "Mg": "9 Mg (3 at 3.23 and 6 at 3.30 Å) and 3 Sc at 3.38 Å [cuboctahedron]", "C": "6 Sc at 2.27 Å [CSc₆ octahedron, angles 86 to 94°]"}, "lowest_mixture_of_other_formulas": [{"formula": "Sc2MgC", "space_group": "R-3m", "share_of_atoms": 0.8, "formation_energy_eV_per_atom": -0.452, "structure_is_from": "Alexandria"}, {"formula": "Mg", "share_of_atoms": 0.2}], "energy_above_that_mixture_meV_per_atom": 2}, "structure": {"cell": {"a": 3.304, "c": 31.944}, "sites": [["Sc", "6c", 0, 0, 0.3717], ["Mg", "6c", 0, 0, 0.2075], ["C", "3a", 0, 0, 0]], "relaxed_in": "r²SCAN", "before_relaxation": {"source": "a calculated one from the Alexandria database", "space_group": "R-3m", "cell": {"a": 3.315, "c": 31.884}, "sites": [["Sc", "6c", 0, 0, 0.3718], ["Mg", "6c", 0, 0, 0.2076], ["C", "3a", 0, 0, 0]]}}, "notes_on_the_results": {"notes": ["The hull is built from a list of measured and predicted phases of these elements, in the same method. Most of those were relaxed by a learned potential and then loosely by DFT, which in a few left the potential's cell as it was. Unlike the crystal, the competing phases and elements weren't searched for opposed orders of spins that no one atom holds, which could lower some of them.", "Through its 3 C, Sc shares edges with 3 Sc, and corners with 9 Sc (Sc–C–Sc 94 to 180°). That count leaves out Mg.", "The relaxed crystal is itself among the listed phases, one from Alexandria.", "The magnetic order is undecided, since the lowest states are too close to rank with confidence. Each spin is spread over several atoms or lies between them. The spin density's absolute value adds up to 0.89 μB per formula unit, and the moments within atomic spheres, without their signs, to 0.31. The state that counts as parallel spins has a net moment of 0.64 μB per formula unit. DFT often gives a metal weak moments that the real one lacks, so this one's may not be real."]}, "run_times": {"relaxation_and_ground_state": ["The learned potential PET-MAD, first guess at the structure, which DFT may not use (5 atoms): 17 s on 4 vCPUs (AMD EPYC).", "r²SCAN single point, 21 runs: from 4 s (5 atoms, 432 k-points, light settings) to 2.4 min (10 atoms, 512 k-points, spin-polarised) on 4 vCPUs, summing to 11 min.", "r²SCAN relaxation, 6 runs: from 6 s (5 atoms, 432 k-points, 3 steps) to 48 s (10 atoms, 512 k-points, spin-polarised, 3 steps) on 4 vCPUs, summing to 2.2 min.", "r²SCAN single point (5 atoms, 432 k-points, spin-polarised, light settings): 61 s on 4 vCPUs (Intel Xeon Platinum 8488C).", "r²SCAN single point with band energies (10 atoms, 512 k-points, bands at 148 k-points, spin-polarised): 84 s on 4 vCPUs (Intel Xeon).", "Together these used 64 vCPU-minutes."]}}